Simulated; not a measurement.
{"formula": "Ba2MnScO6", "space_group": "Fm-3m", "property": "electric field gradients and quadrupole couplings", "method": {"name": "r²SCAN+U (U = 1.7 eV on Mn)", "program": "dft", "known_error": "In our tests on 74 crystals, none a known magnet or with a U, 83 quadrupole couplings lay typically 10% from the measured ones, but small ones can be far off, and in four salts with nearly degenerate d orbitals Fe's Mössbauer splittings were mostly 1.6 to 3 times too large."}, "notes": ["The gradients are for atoms at rest. Vzz is the tensor's principal value of largest size. A coupling is the size of eQVzz/h, for the isotope's tabulated quadrupole moment Q (Stone, IAEA, INDC(NDS)-0833, 2021).", "The gradients are those of the magnetic state, whose order, uneven filling of the orbitals or slight distortion can give a site a gradient or an asymmetry that the structure's symmetry forbids. Where it makes a site's atoms differ, the largest is given. An NQR line leaves out the hyperfine field of that order, which would split it.", "The remaining notes are on the crystal's structure and ground state.", "r²SCAN+U can choose the wrong magnetic order, or give one to a crystal that really has none."], "caution": "The crystal's structure or ground state is in some doubt; see the notes after the results.", "values": {"sites": {"Ba": {"Vzz_1e21_V_per_m2": 0.0}, "Mn": {"Vzz_1e21_V_per_m2": 0.0}, "Sc": {"Vzz_1e21_V_per_m2": 0.0}, "O": {"Vzz_1e21_V_per_m2": 4.46, "asymmetry": 0.0, "Vzz_axis": "along ⟨100⟩ (along its bonds to Mn and Sc)", "isotope": "17O", "quadrupole_coupling_size_MHz": 2.76, "highest_NQR_line_MHz": 0.829}}}, "structure": {"cell": {"a": 8.063}, "sites": [["Ba", "8c", 0.25, 0.25, 0.25], ["Mn", "4a", 0, 0, 0], ["Sc", "4b", 0.5, 0.5, 0.5], ["O", "24e", 0.2381, 0, 0]], "relaxed_in": "r²SCAN+U (U = 1.7 eV on Mn)", "starting_structure": "a calculated one from the Alexandria database"}, "ground_state": {"method": "r²SCAN+U", "program": "dft", "energy_above_hull_meV_per_atom": 37, "magnetic_order": "ferromagnetic"}, "notes_on_the_results": {"notes": ["Among the atoms of O, Vzz lies along 3 different directions.", "By Löwdin's projections, O's p orbital along the axis of Vzz holds 1.58 electrons, and the two across it 1.67 each on average. These counts move charge from anions to cations, so they compare only between sites with like neighbours, and to about 0.03 electron. In our tests an imbalance of under 0.2 electron followed the gradient poorly.", "The remaining notes are on the crystal's structure and ground state.", "The Mn ions lie on a symmetry axis and, by a rough count from the net moment, may have their d level partly filled. Uniform strains that split it led to no clearly lower state, but no run started from a Jahn–Teller distortion that alternates from ion to ion. So r²SCAN+U could have missed a gap that needs such a distortion, or an order of the orbitals or charges.", "The electrons with a U may settle in several states, and this is the lowest that a search found in this cell.", "The crystal comes out as a metal with its U, which suits insulators: a U favours moments, and an order of charges or orbitals that would open a gap can be missed."]}, "run_times": {"this_property": ["r²SCAN+U single point with electric field gradients (10 atoms, 15×15×15 k-mesh, spin-polarised): 36 s on 16 vCPUs (Intel Xeon).", "r²SCAN+U single point with electric field gradients (10 atoms, 11×11×11 k-mesh, spin-polarised): 49 s on 4 vCPUs (Intel Xeon).", "r²SCAN+U single point (10 atoms, 1,024 k-points, spin-polarised): 44 s on 4 vCPUs (Intel Xeon).", "Together these used 16 vCPU-minutes."]}}